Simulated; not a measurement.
{"formula": "Sr5Si2I2", "space_group": "Cmce", "property": "electric field gradients and quadrupole couplings", "method": {"name": "r²SCAN+rVV10", "program": "dft", "known_error": "In our tests on 74 crystals, 83 quadrupole couplings of various elements lay typically 10% from the measured ones, and within 25% four times in five, though small ones can be far off."}, "notes": ["The gradients are for atoms at rest. Vzz is the tensor's principal value of largest size. A coupling is the size of eQVzz/h, for the isotope's tabulated quadrupole moment Q (Stone, IAEA, INDC(NDS)-0833, 2021). A site's number counts its element's sites in the structure's order.", "Spin–orbit coupling is left out, which can move the gradients at and beside I. In our tests it moved some heavy elements' by next to nothing, and Bi's in Bi₂Se₃ by over half."], "caution": "Some of these results are doubtful; see the notes after them.", "values": {"sites": {"Sr1": {"Vzz_1e21_V_per_m2": 12.9, "asymmetry": 0.03, "isotope": "87Sr", "quadrupole_coupling_size_MHz": 95.1, "highest_NQR_line_MHz": 15.8}, "Sr2": {"Vzz_1e21_V_per_m2": -3.03, "asymmetry": 0.59, "isotope": "87Sr", "quadrupole_coupling_size_MHz": 22.4, "highest_NQR_line_MHz": 3.62}, "Si": {"Vzz_1e21_V_per_m2": -2.08, "asymmetry": 0.89}, "I": {"Vzz_1e21_V_per_m2": -5.14, "asymmetry": 0.59, "Vzz_axis": "at 90° to its shortest bond (to Sr)", "isotope": "127I", "quadrupole_coupling_size_MHz": 85.5, "highest_NQR_line_MHz": 24.2}}}, "structure": {"cell": {"a": 16.497, "b": 8.886, "c": 8.901}, "sites": [["Sr", "4a", 0, 0, 0], ["Sr", "16g", 0.1097, 0.1438, 0.3574], ["Si", "8f", 0, 0.1609, 0.6605], ["I", "8d", 0.2091, 0, 0]], "relaxed_in": "r²SCAN+rVV10", "starting_structure": "a calculated one from the Alexandria database"}, "ground_state": {"method": "r²SCAN+rVV10", "program": "dft", "energy_above_hull_meV_per_atom": 40, "magnetic_order": "none"}, "notes_on_the_results": {"notes": ["By Löwdin's projections, I's p orbital along the axis of Vzz holds 1.80 electrons, and the two across it 1.75 each on average. These counts move charge from anions to cations, so they compare only between sites with like neighbours, and to about 0.03 electron. In our tests an imbalance of under 0.2 electron followed the gradient poorly.", "Where the asymmetry is near 1, Vzz's sign and axis say little.", "The remaining notes are on the crystal's structure and ground state.", "In r²SCAN+rVV10, a gap as narrow as this crystal's is often half the real one, or less."]}, "run_times": {"this_property": ["r²SCAN+rVV10 single point with electric field gradients (18 atoms, 72 k-points): 19 s on 16 vCPUs (Intel Xeon).", "r²SCAN+rVV10 single point (18 atoms, 72 k-points): 71 s on 16 vCPUs (Intel Xeon).", "Together these used 24 vCPU-minutes."]}}